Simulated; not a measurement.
{"formula": "LaBi2O4Br", "space_group": "P4/mmm", "property": "spin–orbit splittings at the band edges", "method": {"name": "r²SCAN with spin–orbit coupling", "program": "dft", "known_error": "In our tests on 11 semiconductors with no atom heavier than tellurium, r²SCAN's split-off energies were typically 5% under the measured ones (in Carrier and Wei, arXiv:cond-mat/0403409), while its gaps are usually too narrow, and its spin splittings have had only one test against measurement (Sakano et al., arXiv:1205.3005)."}, "notes": ["The bands, and so the gap, were made self-consistent with spin–orbit coupling, with no atom moved.", "The crystal has an inversion, which with time reversal keeps every level twofold, so no band's spins are split.", "The remaining notes are on the crystal's structure and ground state.", "The gap in r²SCAN is typically 20 to 30% too narrow, by our tests.", "With spin–orbit coupling a gap in r²SCAN is usually too narrow, so it needn't be nearer the real one than the gap without."], "structure": {"cell": {"a": 3.974, "c": 9.403}, "sites": [["La", "1a", 0, 0, 0], ["Bi", "2h", 0.5, 0.5, 0.274], ["O", "4i", 0, 0.5, 0.1612], ["Br", "1b", 0, 0, 0.5]], "relaxed_in": "r²SCAN", "starting_structure": "a calculated one, made by putting other elements into a structure from the Materials Project or the Crystallography Open Database and relaxing it with the learned potential PET-OMat"}, "values": {"r²SCAN_gap_without_the_coupling_eV": 1.61, "r²SCAN_gap_with_the_coupling_eV": 1.4, "valence_top_at": "R", "conduction_bottom_at": "Γ", "valence_spin_splitting_meV": 0, "valence_spin_splitting_coefficient_α_eV_Å": 0, "conduction_spin_splitting_meV": 0, "conduction_spin_splitting_coefficient_α_eV_Å": 0}, "ground_state": {"method": "r²SCAN", "program": "dft", "energy_above_hull_meV_per_atom": 0, "magnetic_order": "none"}, "notes_on_the_results": {"notes": ["Without the coupling, neither edge is a threefold level that lies clear of the other bands, so no split-off energy is given."]}, "run_times": {"this_property": ["r²SCAN+SOC single point with band energies (8 atoms, 64 k-points, with a search for the band edges over many further k-points): 8 s on 16 vCPUs (AMD EPYC)."]}}